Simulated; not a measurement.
{"formula": "La2GaSbO7", "space_group": "Imma", "property": "band gap under pressure", "method": {"name": "r²SCAN, from cells of slightly less and more volume with the shape and atoms relaxed, at 0 K", "program": "dft", "known_error": "In our tests of r²SCAN on nine mostly stiff crystals without moments, the gap's dE/d ln V was on average 1.0 eV from the measured one and its dE/dP 7 meV per GPa, though a soft crystal's error per GPa can be many times that."}, "notes": ["The slopes leave out spin–orbit coupling, which can change them.", "The remaining notes are on the crystal's structure and ground state.", "The gap in r²SCAN is typically 20 to 30% too narrow, by our tests."], "structure": {"cell": {"a": 7.402, "b": 7.509, "c": 10.539}, "sites": [["La", "4a", 0, 0, 0], ["La", "4c", 0.25, 0.25, 0.25], ["Ga", "4d", 0.25, 0.25, 0.75], ["Sb", "4b", 0, 0, 0.5], ["O", "4e", 0, 0.25, 0.1258], ["O", "4e", 0, 0.25, 0.4267], ["O", "4e", 0, 0.25, 0.8265], ["O", "16j", 0.1969, 0.045, 0.6244]], "relaxed_in": "r²SCAN", "starting_structure": "a guess, made by putting other elements into another crystal's structure, and relaxing or resizing it with learned potentials"}, "values": {"gap_slope_with_pressure_meV_per_GPa": 47.7, "gap_slope_with_log_volume_eV": -8.21, "least_direct_gap_slope_with_log_volume_eV": -7.92, "hydrostatic_bulk_modulus_GPa": 172}, "ground_state": {"method": "r²SCAN", "program": "dft", "energy_above_hull_meV_per_atom": 22, "band_gap_eV": 2.96, "band_gap_with_spin_orbit_eV": 2.96, "magnetic_order": "none"}, "notes_on_the_results": {"notes": ["With 2% less and more volume (steps of 0.02 in ln V), and the shape and atoms relaxed, the pressure changes by +3.60 and −3.28 GPa, which is a bulk modulus of 172 GPa. Each 1% of volume changes a by 0.29%, b by 0.36% and c by 0.36%.", "The r²SCAN gap changes by +166 meV when squeezed and by −162 meV when stretched, so dE/d ln V is −8.21 eV and dE/dP is 47.7 meV per GPa.", "The least direct gap changes by +161 meV when squeezed and by −156 meV when stretched, so its dE/d ln V is −7.92 eV and its dE/dP is 46.0 meV per GPa."]}, "run_times": {"this_property": ["r²SCAN relaxation in a fixed cell, 6 runs (22 atoms, 5×5×5 k-mesh): from 10 s (2 steps) to 19 s (4 steps) on 16 vCPUs (AMD EPYC), summing to 87 s.", "r²SCAN single point with band energies, 3 runs (22 atoms, 3×3×3 k-mesh, bands at 39 k-points): 8 to 11 s each on 16 vCPUs (AMD EPYC), summing to 29 s.", "Together these used 31 vCPU-minutes."]}}